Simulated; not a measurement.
{"formula": "U2N3", "space_group": "Ia-3", "property": "optical response and colour of a metal", "method": {"name": "r²SCAN", "program": "dft", "known_error": "In our tests on 21 metals, its reflectance near 633 nm missed the measured one by 4 percentage points in the median, but by 19 to 28 in copper, TiN and AuAl₂, and in an earlier test by 38 in VN."}, "notes": ["The spectrum is that of independent particles, without local fields or spin–orbit coupling. The free electrons' damping isn't calculated, but taken as 0.1 eV. The transitions between bands are smeared by 0.1 eV, and their lifetimes, which would smooth peaks and dips, are left out.", "A reflectance is a flat surface's at normal incidence, and the colour is that of its mirror reflection in daylight. They and ε are means over polarisations. The film is free-standing and has that mean ε, and the sunlight is AM1.5G. The sphere is far smaller than the wavelength, and a value for a range is a mean over photon energy. The dip is the lowest clear local minimum from 390 to 750 nm, and its place is only rough.", "These are the figures of the magnetic order that is given, and can change much with that order. The plasma energy and colour can be far off if the moments are false. Correlation, which makes the electrons of a narrow f band heavier, is left out, so the real plasma energies are probably lower. r²SCAN misplaces the f levels of uranium, so the transitions from or to them are unreliable.", "The lowest plasmon is taken as the first energy at which ε₁ rises through zero with an ε₂ under 2, or under 5 if that zero is sharp. The strongest peak of energy loss can lie far higher. Over 8 eV ε₁ often grazes zero, so the plasmon can be many eV wide, and another zero could have counted. Its energy hasn't been tested against measurement.", "The remaining notes are on the crystal's structure and ground state.", "A partly filled 5f shell has several states in r²SCAN, and a calculation can end in one that is up to 0.1 eV per atom above the lowest, with another gap and another ranking of the magnetic orders. In our tests, r²SCAN's volumes for metals with moments on uranium ran from 4% too small to 7% too large. In our tests against measurement, r²SCAN bound U₂N₃ too strongly, by 0.12 to 0.15 eV per atom, though it had UN's formation energy right.", "DFT can miss strong correlation in the 5f bands of uranium, so the real states at the Fermi level may be quite different.", "r²SCAN can give a metal moments that are too large, or that the real one lacks, and can choose the wrong order."], "caution": "The crystal's structure or ground state is in some doubt; see the notes after the results.", "structure": {"cell": {"a": 10.723}, "sites": [["U", "8a", 0, 0, 0], ["U", "24d", 0.2722, 0, 0.25], ["N", "48e", 0.1026, 0.1337, 0.6302]], "relaxed_in": "r²SCAN", "starting_structure": "a measured one from the Crystallography Open Database"}, "values": {"unscreened_plasma_energy_of_free_electrons_eV": 0.5, "lowest_plasmon_eV": 17.24, "interband_onset_eV": null, "reflectance_percent": {"450 nm": 33, "550 nm": 28, "633 nm": 25, "650 nm": 23}, "permittivity_at_633_nm": {"ε1": 8.4, "ε2": 1.9}, "dip_in_reflectance": {"wavelength_nm": 700, "reflectance_percent": 22}, "interband_ε2": {"0.5 eV": 16, "0.75 eV": 14, "1 eV": 9.7, "1.25 eV": 6.3, "1.5 eV": 4.2, "2 eV": 2.0, "3 eV": 6.9, "5 eV": 7.5}, "colour_CIELAB": {"L*": 60, "a*": 0, "b*": -7, "C*": 7}, "sunlight_absorbed_by_an_opaque_piece_percent": 70, "daylight_through_a_10_nm_film_percent": 63, "absorption_of_a_small_sphere_in_water_um2_per_um3": {"400 to 700 nm": 4.8, "700 to 1350 nm": 6.5}, "mean_interband_ε2_from_800_to_2500_nm": 9.8}, "ground_state": {"method": "r²SCAN", "program": "dft", "energy_above_hull_meV_per_atom": 0, "magnetic_order": "ferromagnetic"}, "notes_on_the_results": {"notes": ["The mean ε₁ first rises through zero at 11.07 eV, but with an ε₂ of 3.3 that is too damped to count as a plasmon. With such a loss a zero counts only if its width is under a fifth of its energy, and this one's width is 10.42 eV. The lowest zero that is sharp, or has little loss, is the plasmon at 17.24 eV.", "Up to 8 eV, the mean ε₂ of the transitions between bands has a local peak of 10 at 3.4 eV. It is already over 1 at 0.3 eV, the lowest energy that is looked at, so no onset is given. A clear window, in which it stays under 1 just above the plasmon, is looked for only where the plasmon lies under 5 eV.", "Between 0.5 and 5 eV, a small sphere of it in water absorbs with its most prominent peak at 1.32 eV, where its cross-section for each volume is 7.6 μm² per μm³ and ε is 5.1 + 5.7i. By 5 eV that cross-section has risen further, to 41. The sphere's plasmon needs ε₁ near −3.5 and a small ε₂.", "The remaining notes are on the crystal's structure and ground state.", "The ground state's moments on uranium are the spins alone, without the orbital moments that spin–orbit coupling brings. The real moments on uranium, and their order, may be quite different, and in many such metals they vanish."]}, "run_times": {"this_property": ["r²SCAN single point with independent-particle optics (40 atoms, 256 k-points, 377 empty bands, k·p interpolation between the k-points, spin-polarised): 3.7 h on 16 vCPUs (Intel Xeon)."]}}